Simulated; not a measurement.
{"formula": "CoSO4·H2O", "space_group": "C2/c", "property": "relaxed structure and formation energy", "method": {"name": "r²SCAN+U (U = 2.3 eV on Co)", "program": "dft", "known_error": "On oxides and halides with a U in our tests, it missed measured formation enthalpies by 0.03 eV per atom and volumes by 1% on average. Its competing phases and elements may have used any of our builds. Put on one zero, their energies agreed within 0.13 meV per atom in nine of ten, but about one magnetic run in fifty ended in another state."}, "notes": ["The hull is built from a list of measured and predicted phases of these elements, in the same method. Most of those were relaxed by a learned potential and then loosely by DFT, which in a few left the potential's cell as it was.", "The energies of the metals with a U, and of O₂, F₂ and Cl₂, each have a shift that is fitted to measured formation enthalpies.", "The formation energy leaves out zero-point energy, which matters with so much hydrogen.", "A label such as O1 counts that element's sites, in the structure's order.", "The formation energy is relative to Co's fitted energy, H₂ molecules, orthorhombic S₈ and O₂'s fitted energy.", "Our list of phases has no other structure of this formula, so none was compared.", "Its gap is called direct or indirect in the zone of the magnetic cell, which is twice as large as the crystal's primitive cell and folds its bands.", "In our tests on oxides, the gap in r²SCAN with a U missed measured ones by 0.5 eV on average, and was about as often too wide as too narrow.", "r²SCAN+U can choose the wrong magnetic order, or give one to a crystal that really has none."], "caution": "Some of these results are doubtful; see the notes after them.", "values": {"formation_energy_eV_per_atom": -1.432, "energy_above_hull_meV_per_atom": 0, "band_gap_eV": 3.69, "gap_is_direct": true, "least_direct_gap_eV": 3.69, "density_g_per_cm3": 3.24, "volume_Å3_per_atom": 9.85, "magnetic_order": "antiferromagnetic", "kind_of_order_is_decided_in_this_method": true, "net_moment_μB_per_formula_unit": 0.0, "dimensions_of_bonding": 3, "is_polar": false, "nearest_neighbours_Å": {"H–O": 0.99, "S–O": 1.47, "Co–O": 2.06}, "neighbours": {"Co": "6 O (4 at 2.06 and 2 at 2.17 Å) [CoO₆ octahedron, angles 86 to 94°]", "H": "1 O at 0.99 Å, facing 1 O at 1.75 Å (O–H···O 157°)", "S": "4 O (2 at 1.47 and 2 at 1.49 Å)", "O1": "2 H at 0.99 Å (109° apart) and 2 Co at 2.17 Å (Co–O–Co 122°)", "O2": "1 S at 1.47 Å and 1 Co at 2.06 Å (S–O–Co 136°)", "O3": "1 S at 1.49 Å and 1 Co at 2.06 Å (S–O–Co 131°)"}, "shortest_distances_of_other_pairs_Å": {"Co–Co": 3.79}, "lowest_mixture_of_other_formulas": [{"formula": "CoSO4", "space_group": "Cmcm", "share_of_atoms": 0.5, "formation_energy_eV_per_atom": -1.553, "structure_is_from": "the Materials Project"}, {"formula": "CoSO4·4H2O", "space_group": "P2_1/c", "share_of_atoms": 0.5, "formation_energy_eV_per_atom": -1.262, "structure_is_from": "the Materials Project"}], "energy_above_that_mixture_meV_per_atom": -24}, "measured": ["Measured at an unlisted temperature: a = 6.960 Å, b = 7.586 Å, c = 7.470 Å and β = 116.36° (Neues Jahrbuch für Mineralogie, Monatshefte, page 296, 1991; COD 9009371). The relaxed volume is 0.3% larger. In the measured cell, the relaxed fractional coordinates put every atom but H within 0.06 Å of its measured place, and every H within 0.14 Å. A measured place of H is often rough, above all where it was found with X-rays, which hardly see H and put it too near the atom that it is bonded to.", "The measured bulk modulus is 53 GPa, at 295 K, by x-ray diffraction under pressure, on a single crystal (Wildner et al., Zeitschrift für Kristallographie - Crystalline Materials, 2021).", "The measured pressure of the first change of structure is 2.4 GPa, to a triclinic structure (quoted by Wildner et al., IUCrJ, 2022).", "The measured linear thermal expansion is 11.1 × 10⁻⁶/K, at 293 K, by x-ray diffraction, on a single crystal (Wildner et al., IUCrJ, 2022).", "Measured: density 3.13 g/cm³.", "Measured: density 3.075 g/cm³ (298 K).", "Measured: density 3.13 g/cm³ (given as specific gravity).", "Measured: formation enthalpy -1199 kJ/mol for CoH2SO5 (298.15 K, compiled experimental value).", "Measured: volume 9.86 Å³/atom (diffraction)."], "structure": {"cell": {"a": 6.897, "b": 7.704, "c": 7.446, "beta": 116.34}, "sites": [["Co", "4c", 0.25, 0.25, 0], ["H", "8f", 0.0856, 0.0388, 0.7045], ["S", "4e", 0, 0.408, 0.25], ["O", "4e", 0, 0.8866, 0.25], ["O", "8f", 0.0172, 0.2987, 0.0959], ["O", "8f", 0.1962, 0.4798, 0.8428]], "relaxed_in": "r²SCAN+U (U = 2.3 eV on Co)", "before_relaxation": {"source": "a measured one from the Crystallography Open Database", "space_group": "C2/c", "cell": {"a": 6.96, "b": 7.586, "c": 7.47, "beta": 116.36}, "sites": [["Co", "4c", 0.25, 0.25, 0], ["H", "8f", 0.076, 0.036, 0.716], ["S", "4e", 0, 0.4037, 0.25], ["O", "4e", 0, 0.8883, 0.25], ["O", "8f", 0.0221, 0.2929, 0.0996], ["O", "8f", 0.1929, 0.4833, 0.846]]}}, "notes_on_the_results": {"notes": ["DFT reaches this structure both by itself and after a learned potential has taken the relaxation's first steps. No distortion of lower symmetry was looked for, except any that an order of spins or orbitals brings, so the crystal may be unstable against one.", "Through its 6 O, Co shares corners with 2 Co (Co–O–Co 122°) and 4 S. Through its 4 O, S shares corners with 4 Co.", "The relaxed crystal is itself among the listed phases, one from the Materials Project, and the Materials Project or the COD lists a sample in its space group.", "Occupations of the d shells' natural orbitals, out of 1 for each spin, with U = 2.3 eV on Co: Co, majority 1.00 × 3, 0.99 × 2 and minority 1.00, 0.99, 0.10, 0.09, 0.04.", "The electrons with a U may settle in several states, and this is the lowest that a search found in this cell."]}, "run_times": {"relaxation_and_ground_state": ["r²SCAN+U single point, 12 runs: from 5 s (18 atoms, 63 k-points, light settings) to 20 s (18 atoms, 63 k-points, spin-polarised) on 4 vCPUs (AMD EPYC), summing to 3.0 min.", "r²SCAN+U single point, 10 runs (spin-polarised): from 6 s to 47 s (both of those: 36 atoms, 36 k-points, light settings) on 16 vCPUs, summing to 2.8 min.", "r²SCAN+U search for the lowest filling of the orbitals, 3 runs (spin-polarised, light settings): from 20 s (36 atoms, 8 k-points) to 1.9 min (18 atoms, 18 k-points) on 4 vCPUs, summing to 3.9 min.", "r²SCAN+U relaxation, 2 runs (18 atoms, spin-polarised): 14 s (36 k-points, 9 steps) and 16 s (63 k-points, 8 steps) on 16 vCPUs (AMD EPYC).", "r²SCAN+U single point with band energies, 2 runs (36 atoms, 120 k-points, spin-polarised): 20 s (bands at 5 k-points) and 60 s (bands at 74 k-points) on 16 vCPUs (AMD EPYC).", "Together these used 1.7 vCPU-hours."]}}